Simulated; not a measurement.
{"formula": "Co3ZnGa2", "space_group": "P4/mmm", "property": "surface energy and work function", "of": {"face": "(0 0 1)", "terminations": ["Co, with Ga at 1.35 Å beneath it as cut", "Zn, with Co at 1.44 Å beneath it as cut"]}, "method": {"name": "r²SCAN on a slab", "program": "dft", "known_error": "In our r²SCAN tests on four faces of Fe and Ni, work functions were 0.25 to 1.0 eV too low, and Fe's mean surface energy matched measurement; other magnets' are untested."}, "notes": ["The slab was started in the crystal's magnetic order, and no other was tried at the face.", "The surface stress is rough: in our test on one face of a metal, it went from 0.8 to 1.9 N/m with the mesh and the thickness.", "The moments are sizes, for each element's outermost atoms, however deep those lie. Each is within a sphere whose radius is about 0.4 of its atom's shortest bond, so a change in that bond at the face changes the value by that alone.", "The cut breaks 48.1 Co–Zn (2.50 Å), 12.0 Co–Co (2.88 Å) and 12.0 Zn–Ga (2.79 Å) bonds per nm², for the two new faces together.", "The slab's two sides differ, so its energy and stress are their means, and any pair of numbers is in the order of the terminations.", "The slab is bare and stoichiometric. A learned potential (PET-OMat) chose its cut and starting positions, from which r²SCAN relaxed it, with its middle held. A reconstruction may have been missed, and no other thickness was tried.", "The remaining notes are on the crystal's structure and ground state.", "r²SCAN puts the magnetic metals Cr, Fe and Co too low in energy beside many of their compounds, so one that has been made can seem unstable, most of all where that element is among its competing phases.", "r²SCAN can give a metal moments that are too large, or that the real one lacks, and can choose the wrong order."], "caution": "The crystal's structure or ground state is in some doubt; see the notes after the results.", "values": {"mean_surface_energy_J_per_m2": 1.91, "work_function_eV": [4.54, 3.65], "mean_tensile_surface_stress_averaged_over_directions_N_per_m": 3.1, "outer_atoms_move_out_from_slab_middle_A": [{"Co": 0.13}, {"Zn": -0.06}], "moment_within_spheres_of_topmost_atoms_μB": [{"Co": 1.81}, {"Co": 0.78}], "their_moment_within_spheres_in_the_crystal_μB": [{"Co": 1.04}, {"Co": 1.04}]}, "structure": {"cell": {"a": 2.885, "c": 8.445}, "sites": [["Co", "1a", 0, 0, 0], ["Co", "2g", 0, 0, 0.3293], ["Zn", "1d", 0.5, 0.5, 0.5], ["Ga", "2h", 0.5, 0.5, 0.1691]], "relaxed_in": "r²SCAN", "starting_structure": "a calculated one from the Alexandria database", "slab": {"atoms": 24, "thickness_A": 16.9, "surface_cell": {"a": 2.95, "b": 5.63, "gamma": 90.0}}}, "ground_state": {"method": "r²SCAN", "program": "dft", "energy_above_hull_meV_per_atom": 33, "magnetic_order": "antiferromagnetic"}, "notes_on_the_results": {"notes": ["Another cut of this face gives 2.06 J/m².", "The remaining notes are on the crystal's structure and ground state.", "In its magnetic order, a distortion strains the crystal by up to 2.4%, which is averaged out in the structure that is given."]}, "run_times": {"this_property": ["The learned potential PET-OMat, first guess at the structure, which DFT may not use (12 atoms): 16 s on 4 vCPUs (Intel Xeon).", "The learned potential PET-OMat, screening and relaxations of candidate slabs, 3 runs (at most 96 atoms): from 46 s (1 face) to 2.4 min (11 faces) on 16 vCPUs, summing to 4.0 min.", "r²SCAN relaxation in a fixed cell, 5 runs (spin-polarised, cell with vacuum): from 58 s (24 atoms, 91 k-points, 5 steps) to 11 min (48 atoms, 49 k-points, 7 steps) on 16 vCPUs, summing to 22 min.", "r²SCAN single point, 9 runs (spin-polarised): from 30 s (12 atoms, 2,200 k-points) to 4.5 min (72 atoms, 49 k-points, cell with vacuum) on 16 vCPUs (AMD EPYC), summing to 19 min.", "Together these used 12 vCPU-hours.", "These runs were for 5 cuts of its faces together."]}}